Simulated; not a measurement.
{"formula": "LaMg3Ag", "space_group": "Pnma", "property": "Bader charges", "method": {"name": "r²SCAN, with Bader's analysis of the density", "program": "our DFT code", "known_error": "In our tests on over 100 crystals, our DFT code's and VASP's mean charges of an element differed by 0.01 e in the median, and by about 0.3 e at most, in perchlorates, where our DFT code's match a calculation with all the electrons."}, "notes": ["Sites are numbered by element in the order of the structure's list, and are given only where an element's atoms differ by 0.05 e or more.", "A Bader charge is not an oxidation state: in a salt it's usually smaller, and in an alloy it also counts how the atoms share the space.", "Our own script averages the atoms' charges, and gives any maximum of the density on a bond between two like atoms of a non-metal or metalloid to those atoms.", "Electrons between the atoms, as in an electride, count as an atom's unless the density has a maximum there."], "caution": "The crystal's structure or ground state is in some doubt; see the notes after the results.", "values": {"mean_charges_e": {"La": 1.0, "Mg": 0.76, "Ag": -3.28}, "charges_of_unlike_sites_e": {"Mg1": 1.02, "Mg2": 0.41, "Mg3": 0.85}, "mean_basin_volumes_Å3": {"La": 30.7, "Mg": 15.7, "Ag": 48.6}}, "structure": {"cell": {"a": 9.394, "b": 4.374, "c": 12.314}, "sites": [["La", "4c", 0.1692, 0.25, 0.0047], ["Mg", "4c", 0.055, 0.25, 0.4158], ["Mg", "4c", 0.3529, 0.25, 0.2838], ["Mg", "4c", 0.3957, 0.25, 0.7309], ["Ag", "4c", 0.1301, 0.25, 0.6343]], "relaxed_in": "r²SCAN", "starting_structure": "a calculated one from the Alexandria database"}, "ground_state": {"method": "r²SCAN", "program": "our DFT code", "energy_above_hull_meV_per_atom": 47, "magnetic_order": "antiferromagnetic"}, "notes_on_the_results": {"notes": ["The remaining notes are on the crystal's structure and ground state.", "DFT often gives a metal weak moments that the real one lacks, so this one's may not be real."]}, "run_times": {"this_property": ["Our DFT code, r²SCAN single point with Bader charges, 2 runs (20 atoms, 192 k-points, spin-polarised): 3.6 to 4.5 min each on 16 vCPUs (Intel Xeon)."]}}